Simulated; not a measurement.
{"property": "formation energy and charge levels of a defect in a 2D semiconductor or insulator", "host": "monolayer SnO (litharge type)", "formula": "SnO", "defect": "Bi on a site of O", "symbol": "Bi_O", "series": ["Atoms on a site of O, in monolayer SnO, with what is put in changing", "Monolayers with Bi on the site of an anion, with the host changing"], "method": "Plane-wave PAW DFT in our DFT code, on a free-standing monolayer that repeats only in its plane, with no symmetry and no vibrations. r²SCAN+rVV10 made 67 rough relaxations in a cell of 64 sites at one k-point, from different sites, remade bonds, random moves and net spins, and from the lowest neutral shapes among 120 relaxations in a learned potential. The search had no starts from the learned potential PET-MAD. In 3,051 other cases its starts gave a neutral form over 0.1 eV (4% of a typical gap) below the other first starts' in 1.0%, and such a form of another defect in 2.4%. That test covered only neutral states. r²SCAN+rVV10 relaxed the lowest few at each charge in the main cell of 100 sites at Γ, and HSE06, which has no dispersion here, relaxed the lowest few of those, and each charge's shape at the next. r²SCAN+rVV10 also tried HSE06's lowest. rev-vdW-DF2 relaxed only r²SCAN+rVV10's lowest, or failing that HSE06's. Each of these three functionals has its own lattice, which is held. Forces were brought under 0.025 eV/Å. The charges from −2 to +2 were tried. The screened hybrid is a single point on HSE06's structure. It is r²SCAN with a share of exact exchange that follows the sheet's calculated screening, from 21% at short range to 100% at long range. Spin–orbit coupling is only in the values that name it, which are single points with any moment along the normal. Each listed charge's lowest state in the main cell was tested by our DFT code's search for lower electronic states. A charged cell is corrected to a lone defect by our own form of the dielectric-slab correction (after Komsa and others, Phys. Rev. X 4, 031044), with r²SCAN+rVV10's static polarisabilities and the far atoms' potentials.", "lab_check_and_known_error": "This kind missed its lab check for levels, sites and ionisation energies, and passed it for the type of doping. The levels were measured by tunnelling in Mo and W dichalcogenides on substrates, while these sheets are free, and are themselves uncertain by 0.1 to 0.35 eV. With spin–orbit shifts added, HSE06's one-electron levels missed 21 measured depths by 0.30 eV on average (14% of the gap, against a mark of 10%), mostly by being shallower, and ordered 87% of clearly different pairs rightly. Its charge transition levels missed 12 by 0.29 eV (15%), the screened hybrid's by 0.27 (14%), and both ordered only 55% rightly. HSE06 had the measured type of doping in 24 of 26 cases, and the site, shape or spin in 10 of 14, some of them measured on thicker crystals, and two hosts' ionisation energies missed by 3% on average. Before doubtful measurements were set aside those were 25 of 29, 10 of 15 and, for three hosts, 6%. No formation energy was checked against a measurement. In r²SCAN+rVV10, and mostly in Mo and W dichalcogenides, a cell about twice as large moved formation energies and levels by 0.02 eV on average (under 1% of the mean energy or gap), though a shallow carrier's can move by 0.2. In that functional VASP repeated 49 formation energies to 0.02 eV on average (0.7% of their mean size), and 99 levels to under 0.01 eV (0.3% of the gap). In 59 cases from across this kind, a search with three times the starts found an HSE06 state that was over 0.1 eV lower (4% of a typical gap) at 10 of 195 charges, by up to 0.85 eV, though at none in a Mo or W dichalcogenide.", "definitions": "A defect counts as named while its guests stay near their sites and no other atom leaves its own by most of a bond. Other defects of the same atoms, such as swaps, weren't searched in full. Charge transition levels are thermodynamic, between the lowest shapes and spins found at each charge, and include the weakly screened energy of charging a sheet in vacuum. Of the band gaps, only the screened hybrid's and G₀W₀'s have that energy too, so a level just beyond another method's edge (a negative depth) can be inside a free sheet's gap. The screened hybrid's depths can be a few tenths of an eV too large, as its gap is mostly wider than G₀W₀'s and lacks spin–orbit coupling. A substrate or a dielectric would narrow the gap, and make donors and acceptors shallower. A carrier spreads over the cell if its mean weight on the outer half of the atoms is over 60% of that on all. A charge that is only such a carrier isn't counted, and a method that doesn't hold a charge has no value for its levels. A defect that is positive at mid-gap acts as a donor, and one that is negative as an acceptor, while a neutral one may still be a deep trap. There two charges are given where a level lies within 0.1 eV, and a neutral defect's spread carrier counts as given up. The screening length is 2π times the in-plane polarisability. One-electron levels are Kohn–Sham eigenvalues above that method's valence band, aligned by the far atoms with no charge correction. They're among the ten bands on either side of the last filled one, less those that spread over the cell. Without spin or spin–orbit coupling each holds two electrons. HSE06's solid reservoirs have r²SCAN+rVV10's cells, which are scaled to its own minimum unless they hold layers, chains or molecules. In a limit that is rich in one of the host's elements, the monolayer sets the other's, and no further compound is considered. A method in which the monolayer is unstable against its elements has no such limits. Heights count from the bent sheet, and nearest atoms are in Å from the defect's middle, with z along the normal. Moments are Hirshfeld's. A small v is a vacancy.", "notes": ["The defects' structures include a slight distortion of the whole sheet.", "In HSE06 and r²SCAN+rVV10 neutral Bi_O is metastable, since the same atoms are lower as another defect, which is described at the end. No barrier between them was calculated, and no other neutral value is of that form.", "Bi_O(+2) fits the model of its charge poorly, so its correction is less sure.", "At the charge -2 the atoms ended in HSE06 as another defect than when neutral, or didn't settle, so the levels and the stable charges leave it out.", "In the screened hybrid the charge +2 isn't listed as stable, since it's the lowest only at Fermi levels where the perfect sheet itself traps carriers, or within 0.05 eV of those."], "host_values": {"lattice_constants_Å": {"HSE06": [3.778], "r²SCAN+rVV10": [3.755], "rev-vdW-DF2": [3.815]}, "bonds_in_HSE06_Å": {"Sn–O": [2.22]}, "band_gap_eV": {"HSE06": 3.99, "screened hybrid": 5.62, "r²SCAN+rVV10": 3.42, "rev-vdW-DF2": 3.05, "r²SCAN+rVV10 with spin–orbit coupling": 3.41, "G₀W₀ from r²SCAN, on HSE06's structure": 5.5}, "valence_band_from_the_vacuum_eV": {"HSE06": -6.1, "screened hybrid": -7.05, "r²SCAN+rVV10": -5.85, "rev-vdW-DF2": -5.58, "r²SCAN+rVV10 with spin–orbit coupling": -5.86}, "static_screening_length_in_r²SCAN+rVV10_Å": 35.6, "carriers_trapped_by_the_perfect_sheet": {"about": "In the same cells and methods, the sheet with no defect was searched for a pair of holes or of electrons that traps itself, from joined atoms and broken bonds, and in HSE06 for a single carrier, from a few distortions. A positive depth means that they are lower trapped than in the band, and a negative one that the state is metastable. No barrier to trapping was calculated, and none of this was checked against a measurement.", "states": [{"carriers": "an electron", "structure_in_HSE06": "Of the host's atoms, these have drawn apart: O–Sn from 2.22 to 3.40 Å (×2). The sheet bends by 0.2 Å across the cell. The largest moment is 0.62 μB, on Sn.", "transition": "(0/-1)", "below_the_conduction_band_eV": {"HSE06": 0.28, "screened hybrid": 0.99}}, {"carriers": "two electrons", "structure_in_HSE06": "Of the host's atoms, these have drawn together: Sn–Sn from 3.78 to 2.96 Å. Of the host's atoms, these have drawn apart: O–Sn from 2.22 to 3.37 Å (×2) and O–Sn from 2.22 to 3.41 Å (×2). The sheet bends by 0.2 Å across the cell.", "transition": "(0/-2)", "below_the_conduction_band_eV": {"HSE06": 0.14, "screened hybrid": 0.84, "r²SCAN+rVV10": -0.21}}, {"carriers": "a hole", "structure_in_HSE06": "No bond is made or broken. The largest moment is 0.52 μB, on Sn.", "transition": "(+1/0)", "above_the_valence_band_eV": {"HSE06": 0.01, "screened hybrid": 0.78}}, {"carriers": "two holes", "structure_in_HSE06": "One O lies 0.25 Å from the sheet's middle plane, with 1 O at 1.45 Å and 2 Sn at 2.18 and 2.20 Å. A site of O is empty, and around it Sn–Sn is 3.74, 3.85, 3.89, 4.02, 4.16 and 4.33 Å, against 3.54 and 3.78 Å in the perfect sheet. Of the host's atoms, these have drawn apart: O–Sn from 2.22 to 2.68 Å and O–Sn from 2.22 to 2.90 Å. The sheet bends by 0.3 Å across the cell.", "transition": "(+2/0)", "above_the_valence_band_eV": {"HSE06": -1.02, "screened hybrid": -0.39, "r²SCAN+rVV10": -1.55}}]}, "formation_energy_eV_per_formula_unit": {"HSE06": -2.35, "r²SCAN+rVV10": -2.63, "rev-vdW-DF2": -2.62}}, "formation_energy_when_neutral_eV": {"caution": "Some of these results are doubtful; see the notes after them.", "from solid Bi (R-3m) and O₂ gas": {"HSE06": 5.31, "r²SCAN+rVV10": 5.83, "rev-vdW-DF2": 5.47}, "on the two limits": "They are lower bounds, since a guest's own compounds with the host's elements may form first, which can raise them by several eV.", "Sn-rich, with Bi from solid Bi (R-3m)": {"HSE06": 2.95, "r²SCAN+rVV10": 3.2, "rev-vdW-DF2": 2.85}, "O-rich, with Bi from solid Bi (R-3m)": {"HSE06": 5.31, "r²SCAN+rVV10": 5.83, "rev-vdW-DF2": 5.47}, "notes_on_the_results": {"caution": ["At the charge 0 the same atoms were 0.3 eV lower as another defect, in HSE06, which isn't counted."]}}, "charge_with_the_Fermi_level_at_mid_gap": {"HSE06": "-1", "screened hybrid": "-1", "r²SCAN+rVV10": "-1", "rev-vdW-DF2": "-1"}, "charges_stable_within_the_gap": {"HSE06": [1, 0, -1], "screened hybrid": [1, 0, -1]}, "charge_transition_levels": [{"transition": "(+2/+1)", "from_the_vacuum_eV": {"HSE06": -6.67, "screened hybrid": -6.82, "r²SCAN+rVV10": -6.74, "rev-vdW-DF2": -6.56, "r²SCAN+rVV10 with spin–orbit coupling": -6.69}, "above_the_valence_band_eV": {"HSE06": -0.57, "screened hybrid": 0.24, "r²SCAN+rVV10": -0.89, "rev-vdW-DF2": -0.97, "r²SCAN+rVV10 with spin–orbit coupling": -0.83}, "below_the_conduction_band_eV": {"HSE06": 4.56, "screened hybrid": 5.38, "r²SCAN+rVV10": 4.3, "rev-vdW-DF2": 4.02, "r²SCAN+rVV10 with spin–orbit coupling": 4.24}, "notes_on_the_results": {"caution": ["In HSE06 and the screened hybrid the perfect sheet's own level for trapped holes is deeper than this one or within 0.2 eV of it, so in this step the defect holds them little better, if at all."]}}, {"transition": "(+1/0)", "caution": "Some of these results are doubtful; see the notes after them.", "from_the_vacuum_eV": {"HSE06": -5.04, "screened hybrid": -5.38, "r²SCAN+rVV10": -5.08, "rev-vdW-DF2": -4.81, "r²SCAN+rVV10 with spin–orbit coupling": -5.18}, "above_the_valence_band_eV": {"HSE06": 1.06, "screened hybrid": 1.67, "r²SCAN+rVV10": 0.77, "rev-vdW-DF2": 0.78, "r²SCAN+rVV10 with spin–orbit coupling": 0.68}, "below_the_conduction_band_eV": {"HSE06": 2.94, "screened hybrid": 3.95, "r²SCAN+rVV10": 2.64, "rev-vdW-DF2": 2.27, "r²SCAN+rVV10 with spin–orbit coupling": 2.72}, "notes_on_the_results": {"caution": ["At the charge 0 the same atoms were 0.3 eV lower as another defect, in HSE06, which isn't counted."]}}, {"transition": "(0/-1)", "caution": "Some of these results are doubtful; see the notes after them.", "from_the_vacuum_eV": {"HSE06": -4.65, "screened hybrid": -4.8, "r²SCAN+rVV10": -4.63, "rev-vdW-DF2": -4.48, "r²SCAN+rVV10 with spin–orbit coupling": -4.54}, "above_the_valence_band_eV": {"HSE06": 1.45, "screened hybrid": 2.25, "r²SCAN+rVV10": 1.22, "rev-vdW-DF2": 1.1, "r²SCAN+rVV10 with spin–orbit coupling": 1.32}, "below_the_conduction_band_eV": {"HSE06": 2.54, "screened hybrid": 3.37, "r²SCAN+rVV10": 2.19, "rev-vdW-DF2": 1.95, "r²SCAN+rVV10 with spin–orbit coupling": 2.08}, "notes_on_the_results": {"caution": ["At the charge 0 the same atoms were 0.3 eV lower as another defect, in HSE06, which isn't counted."]}}], "agreement_of_the_methods": "HSE06, r²SCAN+rVV10 and rev-vdW-DF2 agree on the sign of the formation energy from the elements, and span 0.52 eV, or 9% of the largest. HSE06, screened hybrid, r²SCAN+rVV10 and rev-vdW-DF2 agree on its charge at mid-gap. From the vacuum, the 4 functionals' (+2/+1) levels span 0.26 eV, or 7% of HSE06's gap. From the vacuum, the 4 functionals' (+1/0) levels span 0.57 eV, or 14% of HSE06's gap. From the vacuum, the 4 functionals' (0/-1) levels span 0.32 eV, or 8% of HSE06's gap.", "states": [{"charge": 2, "method": "HSE06", "net_spin_μB": 1, "structure": "One Sn lies 0.66 Å outwards and 0.91 Å sideways from a site of Sn, with 2 O at 2.05 and 2.08 Å, 1 Sn at 3.10 Å and 1 Bi at 3.16 Å. One Sn lies 0.99 Å outwards and 0.83 Å sideways from a site of Sn, with 2 O at 2.07 and 2.16 Å and 1 Bi at 3.00 Å. One O lies 0.88 Å along the normal and 0.71 Å sideways from a site of O, with 3 Sn at 2.00, 2.12 and 2.18 Å. One O lies 1.04 Å along the normal and 0.80 Å sideways from a site of O, with 3 Sn at 2.03, 2.11 and 2.16 Å. One O lies 0.97 Å along the normal and 0.54 Å sideways from a site of O, with 2 Sn at 2.16 and 2.28 Å and 1 Bi at 2.24 Å. From it, that site's other neighbours are 2 Sn at 2.49 and 3.56 Å. One Bi lies 0.72 Å along the normal and 0.29 Å sideways from a site of O, with 1 O at 2.24 Å and 4 Sn at 3.00, 3.17 (×2) and 3.18 Å. Of the host's atoms, these have drawn apart: O–Sn from 2.22 to 3.27 Å. The sheet bends by 0.3 Å across the cell.", "largest_moments_μB": ["Bi 0.40", "Sn 0.20", "Sn 0.07", "Sn 0.06"], "Bader_charges_e": ["Sn +1.19", "Sn +1.16", "O -1.34", "O -1.34", "O -1.28", "Bi +0.28"], "one_electron_levels_in_the_gap_eV": {"HSE06": ["0.04: up, filled, 54% on Sn, 30% on O, 16% on Bi", "2.08: up, empty, 52% on Sn, 28% on O, 20% on Bi", "2.79: up, empty, 76% on Sn, 18% on O, 5% on Bi", "3.19: up, empty, 67% on Sn, 25% on O, 9% on Bi", "3.27: up, empty, 71% on Sn, 23% on O, 7% on Bi", "3.53: up, empty, 70% on Sn, 26% on O", "3.71: up, empty, 69% on Sn, 28% on O", "3.85 (×2): up, empty, 68% on Sn, 29% on O", "3.88: up, empty, 68% on Sn, 30% on O", "0.88: down, empty, 48% on Sn, 33% on Bi, 19% on O", "2.27: down, empty, 53% on Sn, 27% on O, 20% on Bi", "2.82: down, empty, 75% on Sn, 19% on O, 6% on Bi", "3.26: down, empty, 68% on Sn, 24% on O, 8% on Bi", "3.37: down, empty, 70% on Sn, 25% on O, 6% on Bi", "3.57: down, empty, 71% on Sn, 27% on O", "3.74: down, empty, 70% on Sn, 28% on O", "3.88: down, empty, 70% on Sn, 29% on O", "3.92 (×2): down, empty, 68% on Sn, 30% on O"], "r²SCAN+rVV10 with spin–orbit coupling": ["0.18: filled", "0.55: empty", "1.70: empty", "1.77: empty", "2.16 (×2): empty", "2.47: empty", "2.52: empty", "2.65: empty", "2.68: empty", "2.95 (×2): empty", "3.14 (×2): empty", "3.19 (×2): empty", "3.28 (×2): empty", "3.32 (×2): empty"]}, "charge_correction_eV": 3.16, "nearest_atoms": ["Sn -0.01 -2.99 1.73", "Sn 0.47 2.45 2.13", "O 2.75 1.66 -0.95", "O -2.53 -2.06 -1.28", "O -1.22 1.84 0.93", "Bi -0.09 -0.05 0.58", "O 1.68 -2.53 0.67", "Sn -3.46 -1.99 0.61", "Sn -1.39 3.36 -0.77", "Sn 3.81 1.65 0.88", "Sn 2.28 -0.19 -1.53", "Sn -2.08 -0.18 -1.88", "O 0.83 3.53 0.41", "O -0.49 -3.93 -0.07", "Sn -2.02 -4.14 -1.54", "Sn 2.22 3.77 -1.21", "O -3.47 0.31 -0.40", "Sn -3.69 1.65 1.24", "O -3.38 3.45 0.10", "O 4.00 3.69 0.09", "O -3.71 -4.05 -0.12", "O 3.77 -0.73 -0.25", "O 5.67 1.37 0.01", "Sn -0.13 -5.99 0.94", "O -5.39 -1.73 -0.11", "Sn 1.86 -3.82 -1.06", "Sn 0.44 5.68 1.27"], "next_states_found": [{"higher_by_eV": {"HSE06": 0.01}, "net_spin_μB": 1, "structure": "One Sn lies 0.85 Å outwards and 0.89 Å sideways from a site of Sn, with 2 O at 2.05 and 2.09 Å, 1 Sn at 3.17 Å and 1 Bi at 3.21 Å. One O lies 0.91 Å along the normal and 0.59 Å sideways from a site of O, with 3 Sn at 2.05, 2.16 and 2.26 Å. From it, that site's other neighbours are 1 Sn at 3.57 Å. One Sn lies 1.17 Å outwards and 0.85 Å sideways from a site of Sn, with 2 O at 2.08 and 2.16 Å and 1 Bi at 2.99 Å. From it, that site's other neighbours are 1 O at 3.88 Å. One O lies 0.98 Å along the normal and 0.67 Å sideways from a site of O, with 3 Sn at 2.03, 2.11 and 2.16 Å. One O lies 1.03 Å along the normal and 0.53 Å sideways from a site of O, with 3 Sn at 2.16, 2.30 and 2.44 Å and 1 Bi at 2.24 Å. From it, that site's other neighbours are 1 Sn at 3.54 Å. One Bi lies 0.92 Å along the normal and 0.25 Å sideways from a site of O, with 1 O at 2.24 Å and 4 Sn at 2.99, 3.21, 3.23 and 3.39 Å. The sheet bends by 0.4 Å across the cell."}]}, {"charge": 1, "method": "HSE06", "net_spin_μB": 0, "structure": "One Sn lies 0.75 Å outwards and 0.73 Å sideways from a site of Sn, with 2 O at 2.10 and 2.12 Å and 1 Bi at 2.99 Å. One Sn lies 0.76 Å outwards and 0.74 Å sideways from a site of Sn, with 2 O at 2.10 and 2.12 Å and 1 Bi at 2.98 Å. One O lies 1.00 Å along the normal and 0.74 Å sideways from a site of O, with 3 Sn at 2.03, 2.11 and 2.15 Å. One O lies 1.00 Å along the normal and 0.75 Å sideways from a site of O, with 3 Sn at 2.03, 2.11 and 2.15 Å. One Bi lies 0.51 Å along the normal from a site of O, with 1 O at 2.54 Å and 4 Sn at 2.99 (×2) and 3.15 (×2) Å. Of the host's atoms, these have drawn apart: O–Sn from 2.22 to 3.40 Å and O–Sn from 2.22 to 3.42 Å. The sheet bends by 0.2 Å across the cell.", "Bader_charges_e": ["Sn +1.12", "Sn +1.12", "O -1.35", "O -1.35", "Bi +0.04"], "one_electron_levels_in_the_gap_eV": {"HSE06": ["0.13: filled, 47% on Sn, 30% on Bi, 24% on O", "0.30: filled, 52% on Sn, 29% on Bi, 19% on O", "2.31: empty, 53% on Sn, 27% on O, 20% on Bi", "3.01: empty, 77% on Sn, 19% on O, 5% on Bi", "3.33 (×2): empty, 70% on Sn, 24% on O, 6% on Bi", "3.63: empty, 70% on Sn, 27% on O", "3.78: empty, 70% on Sn, 28% on O", "3.93 (×3): empty, 69% on Sn, 29% on O"], "r²SCAN+rVV10 with spin–orbit coupling": ["0.34 (×2): filled", "1.80 (×2): empty", "2.43 (×2): empty", "2.69 (×2): empty", "2.80 (×2): empty", "3.05 (×2): empty", "3.20 (×2): empty", "3.33 (×2): empty", "3.37 (×2): empty"]}, "charge_correction_eV": 0.83, "nearest_atoms": ["Sn -0.22 -2.59 1.90", "Sn 0.24 2.59 1.91", "O 2.63 1.95 -1.14", "O -2.63 -1.95 -1.13", "Bi -0.01 0.01 0.43", "O -1.43 2.10 0.69", "O 1.44 -2.11 0.68", "Sn 3.59 1.83 0.73", "Sn -3.59 -1.84 0.74", "Sn 2.19 0.09 -1.82", "Sn -2.20 -0.09 -1.82", "O -0.62 -3.78 0.22", "O 0.62 3.78 0.22", "Sn 2.09 4.02 -1.34", "Sn -2.09 -4.02 -1.34", "O -3.85 -3.92 -0.02", "O 3.84 3.92 -0.02", "O 3.59 -0.42 -0.34", "O -3.59 0.42 -0.33", "O 5.51 1.61 -0.07", "O -5.51 -1.61 -0.06", "Sn -1.56 3.58 -0.92", "Sn 1.56 -3.59 -0.93", "Sn 0.26 5.86 1.17", "Sn -0.26 -5.86 1.17"], "next_states_found": [{"higher_by_eV": {"HSE06": 0.62}, "net_spin_μB": 2, "structure": "One Sn lies 0.68 Å outwards and 0.87 Å sideways from a site of Sn, with 2 O at 2.03 and 2.07 Å, 1 Bi at 3.02 Å and 1 Sn at 3.22 Å. One O lies 0.80 Å along the normal and 0.75 Å sideways from a site of O, with 3 Sn at 2.03, 2.13 and 2.22 Å. From it, that site's other neighbours are 1 Sn at 3.10 Å. One Sn lies 1.06 Å outwards and 1.00 Å sideways from a site of Sn, with 2 O at 2.07 and 2.09 Å, 1 Bi at 3.03 Å and 1 Sn at 3.31 Å. From it, that site's other neighbours are 1 O at 3.97 Å. One O lies 0.87 Å along the normal and 0.68 Å sideways from a site of O, with 3 Sn at 2.04, 2.10 and 2.16 Å. One O lies 1.08 Å along the normal and 0.74 Å sideways from a site of O, with 3 Sn at 2.07, 2.12 and 2.24 Å. From it, that site's other neighbours are 1 Sn at 3.64 Å. One Bi lies 1.07 Å along the normal and 0.31 Å sideways from a site of O, with 4 Sn at 3.02 (×2), 3.06 and 3.10 Å. Of the host's atoms, these have drawn apart: O–Sn from 2.22 to 2.69 Å. The sheet bends by 0.3 Å across the cell."}]}, {"charge": 0, "method": "HSE06", "net_spin_μB": 1, "structure": "One Sn lies 0.78 Å outwards and 0.66 Å sideways from a site of Sn, with 2 O at 2.08 and 2.12 Å and 1 Bi at 2.98 Å. One O lies 0.95 Å along the normal and 0.67 Å sideways from a site of O, with 3 Sn at 2.08, 2.11 and 2.17 Å. From it, that site's other neighbours are 1 Sn at 3.68 Å. One Sn lies 0.78 Å outwards and 0.66 Å sideways from a site of Sn, with 2 O at 2.08 and 2.12 Å and 1 Bi at 2.98 Å. One O lies 0.93 Å along the normal and 0.75 Å sideways from a site of O, with 3 Sn at 2.05, 2.10 and 2.15 Å. One O lies 0.93 Å along the normal and 0.76 Å sideways from a site of O, with 3 Sn at 2.05, 2.10 and 2.15 Å. One O lies 0.95 Å along the normal and 0.66 Å sideways from a site of O, with 3 Sn at 2.08, 2.11 and 2.17 Å. From it, that site's other neighbours are 1 Sn at 3.69 Å. One Bi lies 0.48 Å along the normal from a site of O, with 4 Sn at 2.98 (×2) and 3.04 (×2) Å. The sheet bends by 0.2 Å across the cell.", "largest_moments_μB": ["Bi 0.43", "Sn 0.12", "Sn 0.11", "O 0.08", "O 0.08", "Sn 0.05", "Sn 0.05"], "Bader_charges_e": ["Sn +1.07", "O -1.34", "Sn +1.07", "O -1.35", "O -1.35", "O -1.34", "Bi -0.34"], "one_electron_levels_in_the_gap_eV": {"HSE06": ["0.20: up, filled, 44% on Sn, 35% on Bi, 20% on O", "0.37: up, filled, 56% on Sn, 29% on Bi, 15% on O", "0.46: up, filled, 38% on Sn, 37% on Bi, 25% on O", "3.30: up, empty, 73% on Sn, 22% on O", "3.48 (×2): up, empty, 71% on Sn, 22% on O, 6% on Bi", "3.52: up, empty, 69% on Sn, 24% on O, 7% on Bi", "3.88 (×2): up, empty, 70% on Sn, 28% on O", "3.97: up, empty, 70% on Sn, 29% on O", "0.41: down, filled, 43% on Sn, 37% on Bi, 19% on O", "0.59: down, filled, 55% on Sn, 31% on Bi, 14% on O", "1.57: down, empty, 41% on Sn, 36% on Bi, 23% on O", "3.34: down, empty, 73% on Sn, 23% on O", "3.54 (×2): down, empty, 72% on Sn, 23% on O, 6% on Bi", "3.62: down, empty, 69% on Sn, 26% on O, 5% on Bi", "3.91 (×2): down, empty, 70% on Sn, 29% on O"], "r²SCAN+rVV10 with spin–orbit coupling": ["0.53 (×2): filled", "0.72: filled", "1.22: empty", "2.76 (×2): empty", "2.91 (×2): empty", "2.99 (×2): empty", "3.06: empty", "3.11: empty", "3.31 (×2): empty", "3.34 (×2): empty"]}, "nearest_atoms": ["Sn -0.11 -2.54 1.92", "O 1.73 -2.53 0.95", "Sn 0.11 2.54 1.92", "O 2.64 1.88 -1.02", "O -2.65 -1.88 -1.02", "O -1.73 2.53 0.95", "Bi -0.01 0.00 0.36", "Sn 3.60 1.77 0.85", "Sn -3.60 -1.78 0.85", "Sn -1.67 3.64 -0.84", "Sn 1.68 -3.64 -0.84", "Sn 2.24 -0.02 -1.69", "Sn -2.25 0.01 -1.70", "O 0.56 3.77 0.26", "O -0.56 -3.77 0.26", "Sn 2.07 3.93 -1.26", "Sn -2.07 -3.93 -1.26", "Sn 3.82 -2.04 1.27", "Sn -3.82 2.03 1.27", "O 3.66 -0.49 -0.20", "O -3.67 0.49 -0.20", "O -3.82 -3.89 0.08", "O 3.82 3.89 0.08", "O 3.78 -3.80 -0.07", "O -3.78 3.79 -0.06", "O -5.52 -1.63 0.00", "O 5.52 1.63 0.00", "O 1.62 -5.56 0.03", "O -1.61 5.56 0.03", "Sn -0.23 -5.83 1.19"]}, {"charge": -1, "method": "HSE06", "net_spin_μB": 0, "structure": "One O lies 1.01 Å along the normal and 0.82 Å sideways from a site of O, with 3 Sn at 2.09 (×2) and 2.13 Å. From it, that site's other neighbours are 1 Sn at 3.91 Å. One O lies 1.00 Å along the normal and 0.81 Å sideways from a site of O, with 3 Sn at 2.09 (×2) and 2.13 Å. From it, that site's other neighbours are 1 Sn at 3.90 Å. One O lies 1.00 Å along the normal and 0.81 Å sideways from a site of O, with 3 Sn at 2.09 (×2) and 2.13 Å. From it, that site's other neighbours are 1 Sn at 3.91 Å. One O lies 1.00 Å along the normal and 0.82 Å sideways from a site of O, with 3 Sn at 2.09 (×2) and 2.13 Å. From it, that site's other neighbours are 1 Sn at 3.90 Å. One Bi lies on a site of O, with 4 Sn at 2.95 Å. The sheet bends by 0.1 Å across the cell.", "Bader_charges_e": ["O -1.35", "O -1.35", "O -1.35", "O -1.35", "Bi -0.64"], "one_electron_levels_in_the_gap_eV": {"HSE06": ["0.68 (×2): filled, 44% on Sn, 37% on Bi, 19% on O", "0.78: filled, 58% on Sn, 29% on Bi, 13% on O", "3.45: empty, 71% on Sn, 26% on O", "3.65 (×2): empty, 69% on Sn, 26% on O, 5% on Bi", "3.71: empty, 76% on Sn, 20% on O", "3.96 (×3): empty, 70% on Sn, 29% on O"], "r²SCAN+rVV10 with spin–orbit coupling": ["0.07 (×2): filled", "0.86 (×2): filled", "0.90 (×2): filled", "2.92 (×2): empty", "3.10 (×2): empty", "3.18 (×4): empty", "3.38 (×2): empty"]}, "charge_correction_eV": 0.67, "nearest_atoms": ["O 1.86 -2.71 1.06", "O 2.70 1.86 -1.04", "O -2.70 -1.86 -1.04", "O -1.86 2.71 1.04", "Bi 0.00 0.00 0.02", "Sn 1.70 -3.59 -0.83", "Sn -3.59 -1.70 0.84", "Sn 3.59 1.70 0.84", "Sn -1.70 3.60 -0.84", "Sn -0.06 -2.35 1.80", "Sn 2.33 -0.06 -1.78", "Sn 0.06 2.35 1.79", "Sn -2.33 0.06 -1.78", "Sn -2.07 -3.88 -1.25", "Sn 2.07 3.88 -1.27", "Sn -3.88 2.07 1.26", "Sn 3.88 -2.07 1.27", "O -3.74 0.50 -0.20", "O 3.74 -0.49 -0.20", "O 0.50 3.75 0.20", "O -0.50 -3.75 0.21", "O 3.88 -3.80 -0.09", "O -3.88 3.81 -0.10", "O -3.80 -3.88 0.11", "O 3.80 3.88 0.09", "O 1.67 -5.55 -0.02", "O -5.54 -1.67 0.03", "O -1.67 5.56 -0.03", "O 5.55 1.67 0.02", "Sn 3.73 -5.58 1.17"]}], "the_same_neutral_atoms_as_another_defect": {"lower_by_eV": {"HSE06": 0.33, "r²SCAN+rVV10": 0.39}, "method": "HSE06", "net_spin_μB": 1, "structure": "One Sn lies 0.69 Å outwards and 0.94 Å sideways from a site of Sn, with 2 O at 2.18 and 2.21 Å and 1 Bi at 2.95 Å. From it, that site's other neighbours are 1 O at 3.92 Å. One Bi lies 1.32 Å beyond the sheet's outer plane of atoms, with 4 Sn at 2.95, 3.08, 3.22 and 3.35 Å. A site of O is empty, and around it Sn–Sn is 3.45, 3.51 and 3.93 Å, against 3.54 and 3.78 Å in the perfect sheet. Those two sites are 2.22 Å apart. The sheet bends by 0.3 Å across the cell."}, "run_times": ["r²SCAN+rVV10 single point in our DFT code (64 atoms): 26 s on 4 vCPUs (AMD EPYC).", "r²SCAN+rVV10 rough relaxations of the search, up to eight in turn, in our DFT code, 15 runs (64 atoms): 210 to 3,067 s each on 4 vCPUs (AMD EPYC 9755).", "relaxations with a learned potential, and not DFT (64 atoms): 14 s on one shared H100.", "r²SCAN+rVV10 single point in our DFT code, 7 runs (100 atoms): 32 to 191 s each on 16 vCPUs (AMD EPYC, AMD EPYC 9755).", "r²SCAN+rVV10 relaxation in our DFT code, 8 runs (100 atoms): 155 to 792 s each on 16 vCPUs (AMD EPYC 9755, Intel Xeon 6975P-C).", "HSE06 single point in our DFT code (100 atoms): 16 s on one H200.", "HSE06 relaxation in our DFT code, 19 runs (100 atoms): 13 to 59 s each on one H100.", "r²SCAN+rVV10 search for a lower electronic state in our DFT code, 6 runs (100 atoms): 242 to 413 s each on 16 vCPUs (AMD EPYC 9755).", "HSE06 search for a lower electronic state in our DFT code, 7 runs (100 atoms): 32 to 53 s each on one H100.", "screened hybrid single point in our DFT code (100 atoms): 31 s on one H200.", "screened hybrid single point with a search for a lower electronic state in our DFT code, 5 runs (100 atoms): 40 to 124 s each on one H100.", "rev-vdW-DF2 single point in our DFT code (100 atoms): 28 s on 16 vCPUs (AMD EPYC).", "rev-vdW-DF2 relaxation with a search for a lower electronic state in our DFT code, 5 runs (100 atoms): 149 to 533 s each on 16 vCPUs (AMD EPYC 9755).", "r²SCAN+rVV10 spin–orbit single point in our DFT code (100 atoms): 14 s on one H100.", "r²SCAN+rVV10 spin–orbit single point with a search for a lower electronic state in our DFT code, 5 runs (100 atoms): 12 to 31 s each on one H100."]}